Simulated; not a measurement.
{"formula": "Tl3NpBr7", "space_group": "Cm", "property": "effective masses", "method": {"name": "r²SCAN+rVV10 without spin–orbit coupling or phonons, as the bare bands' conductivity masses, averaged over each edge's carriers at 300 K", "program": "The DFT code and BoltzTraP2 26.3.1", "known_error": "We have no test on magnets or on bands as narrow as its electrons', whose masses depend strongly on the functional, and whose real carriers often hop as small polarons."}, "notes": ["A carrier's mass is the harmonic mean over directions.", "The distance to the next band is the least at one k-point, among the states within 0.1 eV of the edge.", "A density-of-states mass is that of one band with both spins which would hold as many carriers.", "The moments are held in their order, which a real crystal may have lost at 300 K. Another order, even of nearly the same energy, can halve or double a heavy mass.", "Values are capped at 50 mₑ. A heavier mass is only rough, and the interpolation's noise can make it far too light.", "In reality an actinide's 5f bands are much changed by spin–orbit coupling and by correlation, which are left out, so the figures for any edge that is made of them are only a rough guide.", "Coordinates of k are in the reciprocal axes of the conventional cell.", "The remaining notes are on the crystal's structure and ground state.", "A partly filled 5f shell has several states in r²SCAN, and a calculation can end in one that is up to 0.1 eV per atom above the lowest, with another gap and another ranking of the magnetic orders.", "The ground state's moments on neptunium are the spins alone, without the orbital moments that spin–orbit coupling brings. The real moments on neptunium, and their order, may be quite different, or they may vanish.", "r²SCAN puts the filled 5f levels of neptunium too high and the empty ones too low, so the real gap may be much wider than r²SCAN's, as it was by 1.5 to 2 eV in our tests of three dioxides.", "r²SCAN+rVV10 can choose the wrong magnetic order, or give one to a crystal that really has none."], "caution": "Some of these results are doubtful; see the notes after them.", "values": {"electron_mass_mₑ": 18, "electron_masses_by_direction_mₑ": {"at 2° from [101]": 8.7, "along b": 28, "at 14° from [10−1]": "over 50"}, "electron_density_of_states_mass_mₑ": 11, "effective_density_of_conduction_states_at_300_K_per_cm3": 9.1e+20, "conduction_bottom_at": "near k = (0, 0.62, 0)", "distance_to_the_next_conduction_band_of_its_spin_eV": 0.0, "distance_to_the_conduction_bottom_of_the_other_spin_eV": 0.94, "hole_mass_mₑ": 2.2, "hole_masses_by_direction_mₑ": {"at 6° from the normal to the ab plane": 1.5, "at 6° from a": 1.7, "along b": 9.6}, "hole_density_of_states_mass_mₑ": 2.8, "effective_density_of_valence_states_at_300_K_per_cm3": 1.2e+20, "valence_top_at": "near k = (0.6, 0.29, −0.02)", "distance_to_the_next_valence_band_of_its_spin_eV": 0.01, "distance_to_the_valence_top_of_the_other_spin_eV": 0.1}, "structure": {"cell": {"a": 9.269, "b": 11.253, "c": 7.548, "beta": 109.83}, "sites": [["Tl", "2a", 0, 0, 0], ["Tl", "4b", 0.0846, 0.2448, 0.4504], ["Np", "2a", 0.5029, 0, 0.9169], ["Br", "2a", 0.1726, 0, 0.6916], ["Br", "2a", 0.3807, 0, 0.2052], ["Br", "2a", 0.6721, 0, 0.6698], ["Br", "4b", 0.2379, 0.3455, 0.1477], ["Br", "4b", 0.4265, 0.2355, 0.7642]], "relaxed_in": "r²SCAN+rVV10", "starting_structure": "a calculated one from the Alexandria database"}, "ground_state": {"method": "r²SCAN+rVV10", "program": "dft", "energy_above_hull_meV_per_atom": 58, "magnetic_order": "ferromagnetic", "kind_of_order_is_decided_in_this_method": false}, "notes_on_the_results": {"notes": ["Electrons, whose edge lies at a point near k = (0, 0.62, 0): 8.72 mₑ at 2° from [101], 27.6 along b and 74 at 14° from [10−1], with a harmonic mean of 18.3. Their density-of-states mass, that of one band with both spins which would hold as many carriers as all their valleys do, is 11.0 mₑ. At the edge's own wavevector, the next band of its spin lies 0.07 eV higher. Among the states within 0.1 eV of the edge, that vertical distance falls to zero. The other spin's edge lies about 0.94 eV higher.", "HSE06 puts the conduction bottom at zone-boundary point k = (0.5, 0.5, −0.5), so the electrons' masses may differ from these.", "HSE06 puts the valence top at zone-boundary point k = (0.5, 0.5, 0), so the holes' masses may differ from these.", "The gap of these bands, 1.01 eV, is well under HSE06's, 1.95, so their edges may be other states than the real ones, or have other shapes.", "The remaining notes are on the crystal's structure and ground state.", "The crystal's relaxation moved far from the starting structure.", "The magnetic order is undecided, since the lowest states are too close to rank with confidence.", "The magnetic order is in doubt, since the runs that ranked the orders may have filled the orbitals differently."]}, "run_times": {"this_property": ["r²SCAN+rVV10 single point with band energies, 6 runs (11 atoms, 5×5×5 k-mesh, spin-polarised): from 91 s to 7.5 min (both of those: bands at 320 k-points) on 16 vCPUs, summing to 24 min.", "BoltzTraP2, band interpolation and Boltzmann transport (11 atoms, 11 bands, 557 irreducible k-points): 6 s on 4 vCPUs (AMD EPYC).", "Together these used 6.4 vCPU-hours."]}}